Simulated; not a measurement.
{"formula": "Ti2TaRh3", "space_group": "P2/m", "property": "electric field gradients and quadrupole couplings", "method": {"name": "r²SCAN", "program": "dft", "known_error": "In our tests on 74 crystals, none a known magnet or with a U, 83 quadrupole couplings lay typically 10% from the measured ones, but small ones can be far off, and in four salts with nearly degenerate d orbitals Fe's Mössbauer splittings were mostly 1.6 to 3 times too large."}, "notes": ["The gradients are for atoms at rest. Vzz is the tensor's principal value of largest size. A coupling is the size of eQVzz/h, for the isotope's tabulated quadrupole moment Q (Stone, IAEA, INDC(NDS)-0833, 2021). A site's number counts its element's sites in the structure's order.", "Spin–orbit coupling is left out, which can move the gradients at and beside Ta. In our tests it moved some heavy elements' by next to nothing, and Bi's in Bi₂Se₃ by over half.", "The gradients are those of the magnetic state, whose order, uneven filling of the orbitals or slight distortion can give a site a gradient or an asymmetry that the structure's symmetry forbids. Where it makes a site's atoms differ, the largest is given. An NQR line leaves out the hyperfine field of that order, which would split it."], "caution": "Some of these results are doubtful; see the notes after them.", "structure": {"cell": {"a": 4.597, "b": 2.931, "c": 6.779, "beta": 99.05}, "sites": [["Ti", "2m", 0.302, 0, 0.6733], ["Ta", "1a", 0, 0, 0], ["Rh", "1e", 0.5, 0.5, 0], ["Rh", "2n", 0.2116, 0.5, 0.3492]], "relaxed_in": "r²SCAN", "starting_structure": "a calculated one from the Alexandria database"}, "values": {"sites": {"Ti": {"Vzz_1e21_V_per_m2": 1.0, "asymmetry": 0.65, "Vzz_axis": "along b (towards a neighbouring Ti)", "isotope": "49Ti", "quadrupole_coupling_size_MHz": 5.98, "highest_NQR_line_MHz": 1.22}, "Ta": {"Vzz_1e21_V_per_m2": 5.04, "asymmetry": 0.04, "isotope": "181Ta", "quadrupole_coupling_size_MHz": 386, "highest_NQR_line_MHz": 82.7}, "Rh1": {"Vzz_1e21_V_per_m2": -3.73, "asymmetry": 0.78}, "Rh2": {"Vzz_1e21_V_per_m2": -0.72, "asymmetry": 0.12}}}, "ground_state": {"method": "r²SCAN", "program": "dft", "energy_above_hull_meV_per_atom": 56, "magnetic_order": "antiferromagnetic"}, "notes_on_the_results": {"notes": ["At Ti, a coarser mesh of k-points changes the gradient by 5%.", "At Ta, Rh1 and Rh2, a coarser mesh of k-points may change the gradient by up to a quarter, or by 0.04 × 10²¹ V/m² where it is small.", "The remaining notes are on the crystal's structure and ground state.", "The crystal's relaxation began in space group Cmmm with 6 atoms in the primitive cell, and didn't keep that symmetry.", "Only some starts reach its moments, and DFT often gives such a metal moments that the real one lacks, so this one's may not be real."]}, "run_times": {"this_property": ["r²SCAN single point with electric field gradients, 2 runs (12 atoms, spin-polarised): 67 s (480 k-points) and 2.1 min (1,040 k-points) on 16 vCPUs (Intel Xeon)."]}}